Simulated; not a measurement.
{"formula": "La5C2I9", "space_group": "P-1", "property": "effective masses", "method": {"name": "r²SCAN+rVV10 without spin–orbit coupling or phonons, as the bare bands' conductivity masses, averaged over each edge's carriers at 300 K", "program": "The DFT code and BoltzTraP2 26.3.1"}, "notes": ["A carrier's mass is the harmonic mean over directions.", "The distance to the next band is the least at one k-point, among the states within 0.1 eV of the edge.", "Values are capped at 50 mₑ. A heavier mass is only rough, and the interpolation's noise can make it far too light.", "Coordinates of k are in the reciprocal axes of the conventional cell.", "The remaining notes are on the crystal's structure and ground state.", "The gap of a halide in r²SCAN+rVV10 is typically 25 to 35% too narrow, by our tests."], "caution": "Some of these results are doubtful; see the notes after them.", "structure": {"cell": {"a": 8.065, "b": 10.125, "c": 14.414, "alpha": 79.14, "beta": 80.71, "gamma": 85.02}, "sites": [["La", "2i", 0.0498, 0.4663, 0.3259], ["La", "2i", 0.1593, 0.0335, 0.8029], ["La", "2i", 0.1798, 0.6444, 0.8613], ["La", "2i", 0.2228, 0.1359, 0.2365], ["La", "2i", 0.2391, 0.8403, 0.5794], ["C", "2i", 0.0424, 0.7235, 0.717], ["C", "2i", 0.0938, 0.8461, 0.742], ["I", "2i", 0.0936, 0.1519, 0.0243], ["I", "2i", 0.1166, 0.1611, 0.5035], ["I", "2i", 0.1971, 0.8131, 0.2256], ["I", "2i", 0.2038, 0.4923, 0.0884], ["I", "2i", 0.2543, 0.557, 0.4969], ["I", "2i", 0.2574, 0.3599, 0.7723], ["I", "2i", 0.4258, 0.8502, 0.9271], ["I", "2i", 0.4607, 0.3452, 0.3016], ["I", "2i", 0.4955, 0.0562, 0.6345]], "relaxed_in": "r²SCAN+rVV10", "starting_structure": "a calculated one from the Materials Project"}, "values": {"electron_mass_mₑ": 3.1, "electron_masses_by_direction_mₑ": {"at 4° from the normal to the ac plane": 1.9, "at 28° from the normal to the bc plane": 3.6, "at 3° from [101]": 6.0}, "electron_density_of_states_mass_mₑ": 3.0, "effective_density_of_conduction_states_at_300_K_per_cm3": 1.3e+20, "conduction_bottom_at": "zone-boundary point k = (0.5, 0.5, 0)", "distance_to_the_next_conduction_band_eV": 0.01, "hole_mass_mₑ": 3.6, "hole_masses_by_direction_mₑ": {"at 8° from c": 1.6, "at 3° from b": 5.5, "normal to the bc plane": "over 50"}, "hole_density_of_states_mass_mₑ": 5.4, "effective_density_of_valence_states_at_300_K_per_cm3": 3.2e+20, "valence_top_at": "zone-boundary point k = (0, 0.5, 0)", "distance_to_the_next_valence_band_eV": 0.03}, "ground_state": {"method": "r²SCAN+rVV10", "program": "dft", "energy_above_hull_meV_per_atom": 0, "magnetic_order": "none"}, "notes_on_the_results": {"notes": ["The valence band comes within 0.02 eV of its top at the zone-boundary point k = (0.5, 0.5, 0) too.", "Holes, whose edge lies at the zone-boundary point k = (0, 0.5, 0): 1.56 mₑ at 8° from c, 5.49 at 3° from b and 580 normal to the bc plane, with a harmonic mean of 3.64. Their band comes within 0.02 eV of that edge at the zone-boundary point k = (0.5, 0.5, 0), where the gap counts as direct. Their density-of-states mass, with all bands and valleys, is 5.43 mₑ. At the edge's own wavevector, the next band lies 0.30 eV lower. Among the states within 0.1 eV of the edge, that vertical distance falls to about 0.03 eV."], "on_the_method": {"known_error": "We have no test on bands as narrow as its electrons' and holes', whose masses depend strongly on the functional, and whose real carriers often hop as small polarons."}}, "run_times": {"this_property": ["r²SCAN+rVV10 single point with band energies, 6 runs (32 atoms, 12 k-points): from 16 s (bands at 1 k-point) to 3.9 min (bands at 320 k-points) on 16 vCPUs, summing to 13 min.", "BoltzTraP2, band interpolation and Boltzmann transport (32 atoms, 13 bands, 506 irreducible k-points): 7 s on 4 vCPUs (Intel Xeon).", "Together these used 3.5 vCPU-hours."]}}